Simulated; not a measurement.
{"formula": "MgB2", "space_group": "P6/mmm", "property": "relaxed structure and ground state", "method": {"name": "BLYP", "program": "dft", "in_general": "The crystal is relaxed with density functional theory in a plane-wave PAW code, using BLYP, a GGA functional, with spin. DFT starts from a learned potential's guess (PET-MAD or PET-OMat) where that lies near the starting structure, and from the starting structure too where the guess goes far. A few collinear magnetic orders are tried wherever a moment survives, and the relaxation keeps the starting symmetry unless such an order lowers it. All this is at 0 K, for perfectly ordered crystals, without zero-point energy, spin–orbit coupling, a Hubbard U or long-range dispersion forces."}, "values": {"volume_Å3_per_atom": 9.76, "density_g_per_cm3": 2.6, "formation_energy_eV_per_atom": -0.189, "band_gap_eV": 0.0, "magnetic_order": "none"}, "structure": {"cell": {"a": 3.083, "c": 3.559}, "sites": [["Mg", "1a", 0, 0, 0], ["B", "2d", "1/3", "2/3", 0.5]], "relaxed_in": "BLYP", "starting_structure": "a measured one from the Crystallography Open Database", "before_relaxation": {"space_group": "P6/mmm", "cell": {"a": 3.085, "c": 3.523}, "sites": [["Mg", "1a", 0, 0, 0], ["B", "2d", "1/3", "2/3", 0.5]]}}, "measured": ["Measured at an unlisted temperature: a = 3.085 Å and c = 3.523 Å (J. Appl. Chem. USSR, engl. trans. 44, 970, 1971; COD 1000026). The relaxed volume is 0.9% larger."], "notes_on_the_results": {"notes": ["Relaxed MgB₂: space group P6/mmm, 3 atoms in the primitive cell, 9.76 Å³ per atom, 2.60 g/cm³", "Neighbours: Mg has 12 B at 2.52 Å and 6 Mg at 3.08 Å. B has 3 B at 1.78 Å and 6 Mg at 2.52 Å.", "Formation energy: −0.189 eV per atom, from hcp Mg (space group P6_3/mmc) and α-rhombohedral B (space group R-3m).", "Magnetism: no moments survive from a start with parallel spins.", "Band gap (BLYP): none, so it is a metal. The density of states at the Fermi level, averaged over about 0.1 eV, is 0.24 per eV per atom."]}, "run_times": {"this_calculation": ["BLYP single point, 3 runs (3 atoms): from 1 s (448 k-points, spin-polarised) to 1 s (1,440 k-points, light settings) on 4 vCPUs (Intel Xeon), summing to 3 s.", "BLYP relaxation, 2 runs (3 atoms, 5 steps): 3 s (1,584 k-points) and 30 s (9,196 k-points) on 4 vCPUs (Intel Xeon).", "BLYP single point with band energies (3 atoms, 1,859 k-points, bands at 492 k-points): 2 s on 4 vCPUs (Intel Xeon).", "Together these used 2.5 vCPU-minutes."]}}